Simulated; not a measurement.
{"formula": "LaZr2Ag", "space_group": "P4mm", "property": "orbital make-up of the electronic states", "method": {"name": "r²SCAN, with Löwdin's projections of the states", "program": "our DFT code", "known_error": "In our tests on 61 crystals, our DFT code and VASP agreed within 0.05 eV on a centre and 1 point on a share nine times in ten, but another choice of orbitals often changes a share by 10 to 60% of itself, and typically moves a centre by 0.1 eV, or by 0.3 for an early metal's d and 0.7 for a metal's p."}, "notes": ["Our DFT code projects the states on free atoms' orbitals, made orthogonal by Löwdin's method, and our own script averages over energy, so counts and shares are approximate.", "A shell's centre is the mean energy of the middle 80% of its filled states, over all its element's atoms, and its marks are the means around their 10% and 90% points. Its count includes its share of the bonds, so a formally empty shell has one too.", "Energies are from the Fermi level, and states are counted down to −12 eV, or −17 for La 5d and Zr 4d. A shell may have gaps between its marks, so its centre is a mean and needn't be a level. Weight in a distant band can pull a mark far out, and the centre too.", "Densities of states are of both spins, and are converged to about 5%, except beside narrow peaks and in dips. Those at the Fermi level are averaged over about 0.1 eV, so beside a steep edge they take in its tail.", "The rest of the states lies in shells that aren't named, such as most elements' outer s, or in no orbital, as between the atoms. Most metals' empty p shells aren't projected on, so their neighbours' counts and shares take in part of that weight.", "The d shell of La is wide enough to take in part of the neighbours' states, so its weight in the filled states and at the Fermi level can be too high.", "The f shell of La is empty in the free atom, so its count is mixed in from other states, and its weight in the filled states and at the Fermi level depends much on the projection."], "values": {"filled_shells": {"La 5d": {"electrons_per_atom": 2.5, "centre_eV": -1.23, "lower_mark_eV": -3.7, "upper_mark_eV": -0.2}, "La 4f": {"electrons_per_atom": 0.1, "centre_eV": -0.88, "lower_mark_eV": -3.6, "upper_mark_eV": -0.1}, "Zr 4d": {"electrons_per_atom": 3.0, "centre_eV": -1.4, "lower_mark_eV": -3.3, "upper_mark_eV": -0.5}, "Ag 4d": {"electrons_per_atom": 9.7, "centre_eV": -5.26, "lower_mark_eV": -5.6, "upper_mark_eV": -4.6}}, "states_at_the_fermi_level_per_eV_per_atom": 0.83, "mean_states_per_eV_per_atom_in_ranges_from_the_fermi_level": {"−1.5 to 0 eV": 1.05, "−0.3 to 0 eV": 0.74, "0 to 0.3 eV": 0.87, "0 to 1.5 eV": 1.34}, "shares_at_the_fermi_level_percent": {"Zr 4d": 42, "La 5d": 39, "La 4f": 5, "Ag 4d": 1, "the rest": 14}, "states_at_the_fermi_level_per_eV_per_atom_of_its_element": {"La 5d": 1.28, "La 4f": 0.15, "Zr 4d": 0.69, "Ag 4d": 0.039}}, "structure": {"cell": {"a": 3.33, "c": 9.019}, "sites": [["La", "1a", 0, 0, 0], ["Zr", "1a", 0, 0, 0.4637], ["Zr", "1b", 0.5, 0.5, 0.6901], ["Ag", "1b", 0.5, 0.5, 0.2631]], "relaxed_in": "r²SCAN", "starting_structure": "a calculated one from the Alexandria database"}, "ground_state": {"method": "r²SCAN", "program": "our DFT code", "energy_above_hull_meV_per_atom": 102, "magnetic_order": "none"}, "notes_on_the_results": {"notes": ["Within 1.5 eV of the Fermi level the density of states, per eV and atom and averaged over about 0.1 eV, is highest (1.95) at +1.35 eV. Within 1.5 eV of the Fermi level it is lowest (0.71) at −0.30 eV."]}, "run_times": {"this_property": ["Our DFT code, r²SCAN single point with density of states (4 atoms, 484 k-points, 3,200-point k-mesh for the density of states): 69 s on 4 vCPUs (Intel Xeon)."]}}